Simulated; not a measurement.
{"material": "amorphous SiO₂/largely crystalline HfO₂ with an oxide layer of 75% Yb and 25% Be", "family": "dipole layers between amorphous silica and largely crystalline hafnia", "design": {"dopant": "Be", "codopant": "Yb", "share": 75}, "added_cations_1e14_per_cm2": {"Be": 1.81, "Yb": 5.44}, "method": "Learned potentials made this structure. NEP89 quenched the two films, and PET-MAD relaxed them, and then, with every mass set to 25 u, melted the middle of the stack at 5000 K, held it at 3200 K for 4.5 ps, cooled it to 1400 K in 9 ps and then to 100 K, and relaxed it. r²SCAN in VASP at 420 eV (PAW, Γ point, dipole correction) then relaxed it for up to 12 steps, towards 0.12 eV/Å. Atoms tagged 0 stayed where the potentials put them, and those tagged 2 moved as one body. A threshold shift is the vacuum step of a blank, which is the same stack with a layer of HfO₂, less this stack's. The learned potential is poor for open 4f shells, so it melted Lu in place of Yb, and only the DFT relaxation tells the two apart. There Yb is trivalent, with its 4f electrons held in the core, so their levels are left out of the gap. Our DFT code has no PAW file of Eu, Gd or Yb with 4f in the core, so VASP calculated these cells. The undoped ones are our DFT code's.", "check_against_measurements": "This method missed its check: for six elements, differences between mean shifts were 0.32 V off, where 0.25 was allowed and predicting no change gives 0.44. That supports a large change's direction, and not its size. The other quantities are unchecked. No measured shift was compared for Be. No measured shift was compared for Yb.", "limits": "There is no silicon channel, gate metal or fixed charge, and the layer was put at the interface by hand. The potentials have no explicit long-range electrostatics. PET-MAD's energies favour large dipoles more than r²SCAN's do, so it probably exaggerates differences between layers. The slab's free faces can set its gap. The melt's height is fixed by an assumed volume for each oxide, which the added thickness mostly repeats.", "note": "This is one small glass. Its step scatters from glass to glass by 0.6 to 1.2 V, depending on the layer, so only the mean of many is a prediction. A state's shares are of its weight inside VASP's PAW spheres, and another division would give other shares.", "zero_of_the_shifts": "The blank only adds HfO₂ to HfO₂, which should shift nothing, yet its vacuum step lies 0.26 ± 0.05 V from that of the stack with no layer, for an unknown cause. So the zero of these shifts is unsure by about that much, and those from the blank were mostly more negative than the measured ones.", "threshold_shift_of_all_cells_V": {"mean": -0.31, "standard_error": 0.082, "cells": 125, "mean_from_the_stack_with_no_layer": -0.051}, "r2SCAN": {"vacuum_step_hafnia_less_silica_eV": 2.285, "slab_gap_eV": 0.536, "highest_filled_state_shares": {"O": 0.94, "Si": 0.0, "Hf": 0.04, "Yb": 0.02, "Be": 0.0}, "lowest_empty_state_shares": {"O": 0.63, "Si": 0.37, "Hf": 0.0, "Yb": 0.0, "Be": 0.0}, "threshold_shift_V": -3.301, "largest_force_left_eV_per_angstrom": 0.144, "dopants": {"Be": {"effective_coordination_number": 3.39, "oxygen_bond_angstrom": 1.61, "share_of_its_oxygens_on_Si": 0.5, "share_of_its_oxygens_on_Hf": 0.67}, "Yb": {"effective_coordination_number": 4.98, "oxygen_bond_angstrom": 2.183, "share_of_its_oxygens_on_Si": 0.26, "share_of_its_oxygens_on_Hf": 0.74}}, "Si_O_Si_bridges": 44, "oxygens_on_one_Si": 7, "O_O_bonds": 0}, "structure_from_the_learned_potentials": {"cell_angstrom": [10.5, 10.5, 29.0], "elements": "O Si O O O Si Si Si Si O O Si O O O O Si O O O O O O Si O Si O O O O O Si O O O O Si O O Si O O Si O Si Si O O O Si Si Si Si O Si Si O Si O O O Si Si O O O O O O O O O O Hf O O O Hf Hf Hf O O O Hf O O O O Hf Hf Hf Hf O Hf Hf O O O O O Hf Hf O O O Hf Hf Hf O O O O O O O Hf O O O O O O O Hf O O Hf Hf Hf O O Hf O O O O Hf O O O O O O Hf Yb O Yb Yb O O O O Be Yb O O Yb Be O Yb O O O", "tags": "1001110111111100000110001101011101111010101110000101000111010000011100012222111221212111111121221122212122212222111211122112121221112211221122121111111111111111111", "positions_angstrom": [[6.581, 8.673, 14.758], [4.524, 10.298, 5.966], [1.972, 4.996, 6.512], [4.53, 10.297, 12.013], [1.569, 4.881, 10.577], [4.084, 3.137, 12.234], [3.104, 3.962, 7.083], [0.02, 6.106, 13.552], [5.541, 9.121, 11.535], [9.744, 9.927, 12.301], [9.24, 6.184, 12.497], [0.586, 0.001, 13.102], [4.25, 4.185, 10.969], [7.34, 2.912, 10.406], [4.598, 0.019, 7.604], [3.506, 0.895, 5.303], [0.924, 6.164, 6.978], [7.426, 4.479, 6.36], [9.435, 8.549, 8.676], [10.41, 4.657, 14.251], [7.127, 9.506, 11.644], [1.912, 10.171, 6.908], [0.801, 6.593, 8.547], [9.848, 1.529, 6.311], [1.428, 6.364, 12.768], [7.758, 5.514, 12.463], [3.828, 8.836, 5.742], [8.036, 1.362, 12.346], [4.62, 3.964, 6.415], [0.134, 4.251, 18.043], [3.188, 6.587, 10.545], [0.088, 7.721, 9.349], [3.237, 8.404, 8.261], [5.61, 2.539, 12.42], [6.804, 6.136, 13.616], [4.678, 6.808, 15.097], [3.147, 0.389, 11.399], [7.57, 10.186, 7.56], [3.152, 1.969, 11.597], [2.565, 8.672, 6.786], [5.476, 1.322, 19.499], [9.697, 3.078, 6.717], [7.121, 2.65, 11.978], [5.282, 7.874, 12.525], [5.755, 7.473, 14.089], [2.15, 1.126, 6.186], [9.974, 0.565, 7.624], [9.91, 5.659, 6.594], [6.497, 2.114, 6.947], [3.169, 4.961, 10.092], [7.138, 0.727, 6.376], [8.422, 10.453, 11.562], [8.919, 4.444, 7.065], [8.658, 4.427, 8.684], [4.135, 9.626, 8.889], [7.322, 4.332, 9.633], [5.258, 8.986, 9.896], [1.714, 6.394, 11.224], [6.092, 4.233, 8.562], [1.815, 10.26, 12.047], [2.488, 2.455, 7.082], [8.942, 10.105, 8.442], [6.124, 3.7, 7.018], [1.508, 7.546, 6.304], [8.492, 1.073, 5.531], [7.302, 5.454, 10.851], [8.761, 0.148, 9.957], [0.651, 7.672, 10.794], [3.309, 4.565, 8.548], [6.03, 0.002, 5.43], [0.724, 1.404, 5.454], [3.154, 0.037, 9.802], [3.583, 2.729, 21.879], [5.333, 3.845, 22.16], [0.086, 5.255, 21.678], [5.326, 5.216, 23.629], [0.267, 6.845, 17.869], [7.188, 0.192, 19.521], [6.943, 5.403, 19.6], [7.086, 1.262, 23.27], [7.084, 0.006, 21.688], [6.987, 9.305, 17.876], [1.832, 10.466, 23.642], [5.457, 2.372, 17.544], [7.08, 7.979, 21.871], [5.43, 9.346, 20.054], [1.733, 9.306, 19.984], [0.895, 9.654, 14.446], [1.923, 8.14, 18.227], [3.669, 0.326, 19.55], [0.136, 5.573, 19.613], [10.476, 5.404, 16.298], [3.571, 5.256, 21.678], [8.843, 2.866, 18.334], [8.837, 3.844, 22.163], [8.83, 5.219, 23.63], [1.832, 1.325, 19.778], [5.241, 6.678, 19.895], [8.838, 10.466, 23.64], [5.334, 10.467, 23.643], [5.331, 9.097, 22.17], [3.59, 5.385, 19.499], [3.58, 0.005, 21.686], [3.681, 6.846, 17.785], [0.086, 2.729, 21.881], [3.577, 6.507, 23.264], [1.834, 3.846, 22.167], [1.864, 2.782, 18.322], [0.085, 0.007, 21.682], [0.079, 7.981, 21.874], [5.337, 2.409, 23.69], [1.826, 7.66, 23.693], [8.852, 4.058, 20.012], [5.5, 1.13, 16.054], [7.404, 1.449, 17.785], [3.585, 1.26, 23.27], [0.015, 1.64, 18.006], [0.11, 7.162, 14.743], [6.708, 6.653, 17.868], [1.836, 2.409, 23.697], [5.331, 7.657, 23.692], [5.314, 3.847, 16.127], [8.753, 6.412, 16.342], [7.078, 6.51, 23.259], [1.917, 6.635, 19.71], [7.076, 5.255, 21.674], [5.276, 8.059, 18.454], [8.831, 9.097, 22.166], [0.085, 1.258, 23.27], [5.282, 4.169, 20.052], [1.805, 4.092, 20.037], [0.071, 0.17, 19.544], [7.087, 2.73, 21.876], [8.827, 7.659, 23.691], [8.882, 9.324, 19.91], [3.54, 1.623, 17.956], [1.829, 9.097, 22.167], [3.579, 7.98, 21.88], [8.844, 1.38, 19.837], [1.645, 2.516, 16.214], [1.83, 5.217, 23.64], [8.835, 2.41, 23.697], [0.284, 9.55, 17.743], [0.079, 6.511, 23.264], [8.774, 7.848, 18.005], [7.07, 4.015, 18.096], [9.325, 2.704, 14.369], [0.498, 0.643, 16.11], [3.489, 3.766, 13.518], [8.982, 0.883, 15.455], [7.879, 3.861, 12.846], [3.665, 9.362, 18.18], [3.176, 6.832, 16.094], [3.22, 3.891, 15.587], [2.077, 5.602, 15.904], [0.409, 1.506, 13.612], [7.098, 10.413, 15.973], [1.16, 8.26, 15.073], [8.897, 3.74, 16.195], [6.969, 5.2, 16.274], [3.347, 4.142, 17.946], [2.223, 8.14, 16.135], [8.783, 6.517, 19.612]]}, "structure_after_r2SCAN": {"cell_angstrom": [10.5, 10.5, 29.0], "elements": "O Si O O O Si Si Si Si O O Si O O O O Si O O O O O O Si O Si O O O O O Si O O O O Si O O Si O O Si O Si Si O O O Si Si Si Si O Si Si O Si O O O Si Si O O O O O O O O O O Hf O O O Hf Hf Hf O O O Hf O O O O Hf Hf Hf Hf O Hf Hf O O O O O Hf Hf O O O Hf Hf Hf O O O O O O O Hf O O O O O O O Hf O O Hf Hf Hf O O Hf O O O O Hf O O O O O O Hf Yb O Yb Yb O O O O Be Yb O O Yb Be O Yb O O O", "tags": "1001110111111100000110001101011101111010101110000101000111010000011100012222111221212111111121221122212122212222111211122112121221112211221122121111111111111111111", "positions_angstrom": [[6.492, 8.46, 14.682], [4.524, 10.298, 5.966], [1.972, 4.996, 6.512], [4.445, 10.146, 11.992], [1.512, 4.779, 10.534], [4.064, 3.013, 12.22], [3.104, 3.962, 7.083], [-0.058, 5.937, 13.579], [5.497, 9.008, 11.52], [9.686, 9.72, 12.233], [9.186, 6.045, 12.491], [0.553, -0.195, 13.004], [4.196, 4.057, 10.937], [7.361, 2.828, 10.356], [4.598, 0.019, 7.604], [3.506, 0.895, 5.303], [0.924, 6.164, 6.978], [7.426, 4.479, 6.36], [9.435, 8.549, 8.676], [10.331, 4.462, 14.2], [7.071, 9.433, 11.596], [1.912, 10.171, 6.908], [0.801, 6.593, 8.547], [9.848, 1.529, 6.311], [1.357, 6.182, 12.785], [7.707, 5.386, 12.469], [3.828, 8.836, 5.742], [8.029, 1.259, 12.311], [4.62, 3.964, 6.415], [0.098, 3.911, 17.982], [3.115, 6.499, 10.584], [0.016, 7.651, 9.382], [3.237, 8.404, 8.261], [5.583, 2.373, 12.297], [6.701, 5.964, 13.576], [4.483, 6.644, 14.938], [3.086, 0.289, 11.38], [7.57, 10.186, 7.56], [3.091, 1.856, 11.633], [2.565, 8.672, 6.786], [5.479, 0.951, 19.409], [9.697, 3.078, 6.717], [7.108, 2.54, 11.933], [5.253, 7.71, 12.425], [5.638, 7.28, 14.026], [2.15, 1.126, 6.186], [9.974, 0.565, 7.624], [9.91, 5.659, 6.594], [6.497, 2.114, 6.947], [3.127, 4.885, 10.106], [7.138, 0.727, 6.376], [8.389, 10.342, 11.547], [8.919, 4.444, 7.065], [8.658, 4.427, 8.684], [4.135, 9.626, 8.889], [7.32, 4.274, 9.641], [5.244, 8.94, 9.858], [1.637, 6.269, 11.254], [6.092, 4.233, 8.562], [1.736, 10.076, 11.879], [2.488, 2.455, 7.082], [8.942, 10.105, 8.442], [6.124, 3.7, 7.018], [1.508, 7.546, 6.304], [8.492, 1.073, 5.531], [7.266, 5.378, 10.844], [8.732, 0.122, 9.946], [0.547, 7.522, 10.826], [3.309, 4.565, 8.548], [6.03, 0.002, 5.43], [0.724, 1.404, 5.454], [3.151, 0.055, 9.755], [3.559, 2.335, 21.777], [5.309, 3.452, 22.058], [0.062, 4.862, 21.576], [5.302, 4.822, 23.527], [0.235, 6.514, 17.827], [7.17, -0.187, 19.455], [6.891, 5.048, 19.532], [7.062, 0.868, 23.167], [7.06, -0.388, 21.586], [6.948, 8.954, 17.781], [1.808, 10.072, 23.539], [5.468, 2.044, 17.514], [7.056, 7.586, 21.768], [5.426, 8.975, 19.96], [1.668, 8.926, 19.901], [0.912, 9.45, 14.322], [1.894, 7.8, 18.181], [3.662, 0.0, 19.488], [0.107, 5.215, 19.561], [10.465, 5.105, 16.296], [3.547, 4.862, 21.576], [8.827, 2.5, 18.294], [8.813, 3.45, 22.061], [8.806, 4.825, 23.528], [1.814, 0.947, 19.69], [5.204, 6.313, 19.796], [8.814, 10.073, 23.538], [5.31, 10.073, 23.541], [5.307, 8.703, 22.068], [3.553, 5.047, 19.429], [3.556, -0.389, 21.584], [3.642, 6.55, 17.682], [0.062, 2.335, 21.778], [3.553, 6.114, 23.162], [1.81, 3.453, 22.064], [1.821, 2.447, 18.292], [0.061, -0.387, 21.58], [0.055, 7.587, 21.771], [5.313, 2.015, 23.587], [1.802, 7.266, 23.591], [8.86, 3.668, 19.941], [5.481, 0.838, 15.996], [7.403, 1.088, 17.707], [3.56, 0.866, 23.167], [0.006, 1.306, 17.968], [0.016, 7.017, 14.732], [6.681, 6.297, 17.798], [1.812, 2.015, 23.595], [5.307, 7.263, 23.589], [5.284, 3.553, 16.122], [8.737, 6.072, 16.28], [7.054, 6.116, 23.157], [1.896, 6.271, 19.632], [7.052, 4.861, 21.572], [5.241, 7.712, 18.373], [8.807, 8.703, 22.064], [0.061, 0.864, 23.168], [5.234, 3.792, 19.921], [1.771, 3.718, 19.958], [0.046, -0.19, 19.49], [7.063, 2.336, 21.774], [8.803, 7.265, 23.588], [8.852, 8.947, 19.808], [3.537, 1.362, 17.924], [1.805, 8.703, 22.065], [3.555, 7.586, 21.777], [8.815, 1.001, 19.76], [1.571, 2.227, 16.125], [1.806, 4.823, 23.538], [8.81, 2.016, 23.594], [0.25, 9.221, 17.676], [0.055, 6.117, 23.161], [8.731, 7.492, 17.973], [7.068, 3.642, 18.052], [9.359, 2.46, 14.325], [0.503, 0.31, 16.115], [3.548, 3.672, 13.517], [9.036, 0.604, 15.355], [7.829, 3.737, 12.816], [3.626, 9.036, 18.146], [3.103, 6.609, 15.978], [3.176, 3.63, 15.606], [1.995, 5.351, 15.8], [0.383, 1.336, 13.388], [7.102, 10.149, 15.936], [1.109, 8.061, 15.021], [8.867, 3.413, 16.14], [7.016, 4.809, 16.257], [3.206, 3.878, 17.843], [2.156, 7.914, 16.077], [8.742, 6.113, 19.523]]}, "run_times": ["melt and quench of 2 cells with the learned potential PET-MAD, 64 runs (163 atoms): 3,358 to 9,322 s each on 4 vCPUs (AMD EPYC).", "r²SCAN relaxation in VASP, 128 runs (163 atoms): 1,114 to 22,033 s each on 16 vCPUs (AMD EPYC, Intel Xeon).", "HSE06 single point in VASP, 4 runs (163 atoms): 1,211 to 2,397 s each on 16 vCPUs (AMD EPYC, Intel Xeon)."]}